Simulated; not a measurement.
{"formula": "Cs2BaCo2O6", "space_group": "C2/m", "property": "relaxed structure and formation energy", "method": {"name": "r²SCAN+U (U = 2.3 eV on Co)", "program": "dft", "known_error": "On oxides and halides with a U in our tests, it missed measured formation enthalpies by 0.03 eV per atom and volumes by 1% on average. Its competing phases and elements may have used any of our builds. Put on one zero, their energies agreed within 0.13 meV per atom in nine of ten, but about one magnetic run in fifty ended in another state."}, "notes": ["A learned potential took the relaxation's first steps, and DFT finished it. No distortion of lower symmetry was looked for, except any that an order of spins or orbitals brings, so the crystal may be unstable against one.", "The hull is built from a list of measured and predicted phases of these elements, in the same method. Most of those were relaxed by a learned potential and then loosely by DFT, which in a few left the potential's cell as it was.", "The energies of the metals with a U, and of O₂, F₂ and Cl₂, each have a shift that is fitted to measured formation enthalpies.", "A label such as O1 counts that element's sites, in the structure's order.", "The formation energy is relative to bcc Cs, bcc Ba, Co's fitted energy and O₂'s fitted energy.", "Our list of phases has no other structure of this formula, so none was compared.", "In our tests on oxides, the gap in r²SCAN with a U missed measured ones by 0.5 eV on average, and was about as often too wide as too narrow.", "r²SCAN+U can choose the wrong magnetic order, or give one to a crystal that really has none."], "caution": "Some of these results are doubtful; see the notes after them.", "values": {"formation_energy_eV_per_atom": -1.503, "energy_above_hull_meV_per_atom": 148, "band_gap_eV": 0.97, "gap_is_direct": false, "least_direct_gap_eV": 1.06, "density_g_per_cm3": 4.29, "volume_Å3_per_atom": 21.7, "magnetic_order": "antiferromagnetic", "kind_of_order_is_decided_in_this_method": true, "net_moment_μB_per_formula_unit": 0.0, "dimensions_of_bonding": 3, "is_polar": false, "nearest_neighbours_Å": {"Co–O": 1.67, "Ba–O": 2.65, "Cs–O": 3.16}, "neighbours": {"Cs": "9 O at 3.16 to 3.45 Å", "Ba": "6 O at 2.65 Å [BaO₆ octahedron, angles 81 to 99°]", "Co": "3 O (2 at 1.67 and 1 at 1.69 Å) [CoO₃ trigonal plane]", "O1": "1 Co at 1.69 Å, 1 Ba at 2.65 Å and 3 Cs (2 at 3.24 and 1 at 3.26 Å)", "O2": "1 Co at 1.67 Å, 1 Ba at 2.65 Å and 3 Cs (1 at 3.16, 1 at 3.21 and 1 at 3.45 Å)"}, "shortest_distances_of_other_pairs_Å": {"Co–Co": 3.36, "Cs–Co": 3.73, "Cs–Cs": 3.99}, "lowest_mixture_of_other_formulas": [{"formula": "Cs2CoO3", "space_group": "Cmce", "share_of_atoms": 0.545, "formation_energy_eV_per_atom": -1.397, "structure_is_from": "the Materials Project"}, {"formula": "BaCoO3", "space_group": "P6_3/mmc", "share_of_atoms": 0.455, "formation_energy_eV_per_atom": -1.956, "structure_is_from": "the Materials Project"}], "energy_above_that_mixture_meV_per_atom": 148}, "structure": {"cell": {"a": 11.218, "b": 6.24, "c": 7.764, "beta": 118.53}, "sites": [["Cs", "4i", 0.2112, 0, 0.6258], ["Ba", "2a", 0, 0, 0], ["Co", "4i", 0.4165, 0, 0.2536], ["O", "4i", 0.2639, 0, 0.2474], ["O", "8j", 0.0055, 0.2826, 0.258]], "relaxed_in": "r²SCAN+U (U = 2.3 eV on Co)", "before_relaxation": {"source": "a calculated one from the Alexandria database", "space_group": "C2/m", "cell": {"a": 11.354, "b": 6.28, "c": 8.024, "beta": 118.64}, "sites": [["Cs", "4i", 0.2092, 0, 0.6249], ["Ba", "2a", 0, 0, 0], ["Co", "4i", 0.4186, 0, 0.249], ["O", "4i", 0.2656, 0, 0.2375], ["O", "8j", 0.0074, 0.2823, 0.2557]]}}, "notes_on_the_results": {"notes": ["Through its 6 O, Ba shares corners with 6 Co. Through its 3 O, Co shares corners with 3 Ba. That count leaves out Cs.", "Occupations of the d shells' natural orbitals, out of 1 for each spin, with U = 2.3 eV on Co: Co, majority 1.00 × 2, 0.99, 0.96, 0.66 and minority 0.94, 0.47, 0.45, 0.31, 0.28.", "The electrons with a U may settle in several states, and this is the lowest that a search found in this cell.", "The band gap is indirect, from Γ to a point near k = (0.02, 0.53, 0.03). The least direct gap lies at a point near k = (0.01, 0.42, 0.02). Here k is in the reciprocal axes of the conventional cell."]}, "run_times": {"relaxation_and_ground_state": ["The learned potential PET-OMat, first guess at the structure, which DFT may not use (11 atoms): 7 s on 4 vCPUs (Intel Xeon).", "r²SCAN+U single point, 10 runs (11 atoms): from 15 s (100 k-points, light settings) to 42 s (100 k-points, spin-polarised, light settings) on 4 vCPUs (Intel Xeon), summing to 4.5 min.", "r²SCAN+U single point, 13 runs (spin-polarised): from 10 s (22 atoms, 48 k-points, light settings) to 32 s (11 atoms, 180 k-points) on 16 vCPUs (Intel Xeon), summing to 4.4 min.", "r²SCAN+U search for the lowest filling of the orbitals, 2 runs (11 atoms, 12 k-points, spin-polarised, light settings): 24 to 49 s each on 4 vCPUs (Intel Xeon).", "r²SCAN+U relaxation (11 atoms, 72 k-points, spin-polarised, 9 steps): 25 s on 16 vCPUs (Intel Xeon).", "r²SCAN+U single point with band energies, 2 runs (11 atoms, 180 k-points, spin-polarised): 26 s (bands at 62 k-points) and 46 s (bands at 158 k-points) on 16 vCPUs (Intel Xeon).", "Together these used 2.0 vCPU-hours."]}}